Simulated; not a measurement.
{"formula": "C11H12N2O2", "space_group": "P2_1", "property": "Bader charges", "method": {"name": "r²SCAN+rVV10, with Bader's analysis of the density", "program": "our DFT code", "known_error": "In our tests on over 100 crystals, our DFT code's and VASP's mean charges of an element differed by 0.01 e in the median, and by about 0.3 e at most, in perchlorates, where our DFT code's match a calculation with all the electrons."}, "notes": ["Sites are numbered by element in the order of the structure's list, and are given only where an element's atoms differ by 0.05 e or more.", "A Bader charge is not an oxidation state: in a salt it's usually smaller, and in an alloy it also counts how the atoms share the space.", "Our own script averages the atoms' charges, and gives any maximum of the density on a bond between two like atoms of a non-metal or metalloid to those atoms.", "The remaining notes are on the crystal's structure and ground state.", "In a crystal of molecules, the gap in r²SCAN+rVV10 was typically 35 to 45% narrower than by G₀W₀ in our tests."], "structure": {"cell": {"a": 4.799, "b": 9.873, "c": 10.199, "beta": 100.95}, "sites": [["C", "2a", 0.0109, 0, 0.3337], ["C", "2a", 0.0215, 0.6333, 0.4801], ["C", "2a", 0.1866, 0.0546, 0.9735], ["C", "2a", 0.2152, 0.699, 0.6024], ["C", "2a", 0.2043, 0.5602, 0.3946], ["C", "2a", 0.2492, 0.5875, 0.7083], ["C", "2a", 0.2716, 0.1861, 0.9519], ["C", "2a", 0.279, 0.9491, 0.9023], ["C", "2a", 0.4451, 0.2116, 0.8603], ["C", "2a", 0.4554, 0.9725, 0.8112], ["C", "2a", 0.4618, 0.605, 0.2107], ["H", "2a", 0.0515, 0.0334, 0.045], ["H", "2a", 0.1154, 0.2085, 0.5788], ["H", "2a", 0.1013, 0.7855, 0.6329], ["H", "2a", 0.2016, 0.2707, 1.0052], ["H", "2a", 0.2088, 0.7364, 0.2926], ["H", "2a", 0.2627, 0.6241, 0.8104], ["H", "2a", 0.2163, 0.846, 0.9189], ["H", "2a", 0.3058, 0.9836, 0.5091], ["H", "2a", 0.415, 0.7346, 0.579], ["H", "2a", 0.4356, 0.5237, 0.7082], ["H", "2a", 0.4686, 0.3896, 0.2413], ["H", "2a", 0.5101, 0.3142, 0.8431], ["O", "2a", 0.0936, 0.9098, 0.2668], ["O", "2a", 0.2854, 0.4429, 0.4208], ["N", "2a", 0.1397, 0.0374, 0.4575], ["N", "2a", 0.283, 0.6387, 0.2999]], "relaxed_in": "r²SCAN+rVV10", "starting_structure": "a measured one from the Crystallography Open Database"}, "values": {"mean_charges_e": {"C": 0.33, "H": 0.13, "O": -1.26, "N": -1.33}, "charges_of_unlike_sites_e": {"C1": 1.53, "C2": 0.38, "C3": -0.03, "C4": -0.01, "C5": 1.52, "C6": -0.02, "C7": -0.03, "C8": -0.04, "C9": -0.03, "C10": -0.03, "C11": 0.36, "H1": 0.07, "H2": 0.07, "H3": 0.06, "H4": 0.05, "H5": 0.51, "H6": 0.04, "H7": 0.04, "H8": 0.48, "H9": 0.05, "H10": 0.07, "H11": 0.09, "H12": 0.08, "N1": -1.29, "N2": -1.37}, "mean_basin_volumes_Å3": {"C": 9.2, "H": 5.8, "O": 17.5, "N": 13.2}}, "ground_state": {"method": "r²SCAN+rVV10", "program": "our DFT code", "energy_above_hull_meV_per_atom": 146, "magnetic_order": "none"}, "notes_on_the_results": {"notes": ["The basins leave out 2% of the cell, where the density is under 0.001 electrons per bohr³.", "The remaining notes are on the crystal's structure and ground state.", "Its volume ends 6% smaller than in the measured structure from which it began. The calculation leaves out thermal and zero-point expansion."]}, "run_times": {"this_property": ["Our DFT code, r²SCAN+rVV10 single point with Bader charges (54 atoms, 84 k-points): 35 s on 16 vCPUs (AMD EPYC)."]}}